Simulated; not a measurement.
{"formula": "Ba3CdSi2O8", "space_group": "P-3m1", "property": "effective masses", "method": {"name": "r²SCAN without spin–orbit coupling or phonons, as the bare bands' conductivity masses, averaged over each edge's carriers at 300 K", "program": "The DFT code and BoltzTraP2 26.3.1", "known_error": "We have no test on bands as narrow as its holes', whose masses depend strongly on the functional, and whose real carriers often hop as small polarons, while in our tests the electrons' masses of 12 semiconductors were 8% off HSE06's."}, "notes": ["A carrier's mass is the harmonic mean over directions.", "The distance to the next band is the least at one k-point, among the states within 0.1 eV of the edge.", "Coordinates of k are in the reciprocal axes of the conventional cell.", "The remaining notes are on the crystal's structure and ground state.", "The gap in r²SCAN is typically 20 to 30% too narrow, by our tests."], "caution": "Some of these results are doubtful; see the notes after them.", "values": {"electron_mass_mₑ": 0.47, "electron_masses_by_direction_mₑ": {"in the ab plane": 0.44, "along c": 0.56}, "electron_density_of_states_mass_mₑ": 0.46, "effective_density_of_conduction_states_at_300_K_per_cm3": 7.9e+18, "conduction_bottom_at": "Γ", "distance_to_the_next_conduction_band_eV": 0.93, "hole_mass_mₑ": 3.8, "hole_masses_by_direction_mₑ": {"in the ab plane": 7.3, "along c": 2.0}, "hole_density_of_states_mass_mₑ": 15, "effective_density_of_valence_states_at_300_K_per_cm3": 1.4e+21, "valence_top_at": "K", "distance_to_the_next_valence_band_eV": 0.0}, "structure": {"cell": {"a": 5.74, "c": 7.381}, "sites": [["Ba", "1a", 0, 0, 0], ["Ba", "2d", "1/3", "2/3", 0.3304], ["Cd", "1b", 0, 0, 0.5], ["Si", "2d", "1/3", "2/3", 0.7777], ["O", "2d", "1/3", "2/3", 0.9947], ["O", "6i", 0.1795, 0.8205, 0.6943]], "relaxed_in": "r²SCAN", "starting_structure": "a calculated one from the Materials Project"}, "ground_state": {"method": "r²SCAN", "program": "dft", "energy_above_hull_meV_per_atom": 7, "magnetic_order": "none"}, "notes_on_the_results": {"notes": ["HSE06 puts the valence top near k = (0.35, 0, 0.09), so the holes' masses may differ from these."]}, "run_times": {"this_property": ["r²SCAN single point with band energies, 3 runs (14 atoms, 48 k-points): from 8 s (bands at 1 k-point) to 16 s (bands at 38 k-points) on 4 vCPUs (Intel Xeon), summing to 35 s.", "r²SCAN single point with band energies, 4 runs (14 atoms, 48 k-points): from 15 s (bands at 251 k-points) to 16 s (bands at 233 k-points) on 16 vCPUs (Intel Xeon), summing to 61 s.", "BoltzTraP2, band interpolation and Boltzmann transport (14 atoms, 6 bands, 494 irreducible k-points): 12 s on 4 vCPUs (AMD EPYC).", "Together these used 19 vCPU-minutes."]}}